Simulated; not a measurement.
{"formula": "MgRhGe", "space_group": "I4/mmm", "property": "Bader charges", "method": {"name": "r²SCAN, with Bader's analysis of the density", "program": "our DFT code", "known_error": "In our tests on over 100 crystals, our DFT code's and VASP's mean charges of an element differed by 0.01 e in the median, and by about 0.3 e at most, in perchlorates, where our DFT code's match a calculation with all the electrons."}, "notes": ["A Bader charge is not an oxidation state: in a salt it's usually smaller, and in an alloy it also counts how the atoms share the space.", "Our own script averages the atoms' charges, and gives any maximum of the density on a bond between two like atoms of a non-metal or metalloid to those atoms.", "Electrons between the atoms, as in an electride, count as an atom's unless the density has a maximum there."], "caution": "The crystal's structure or ground state is in some doubt; see the notes after the results.", "structure": {"cell": {"a": 4.077, "c": 12.249}, "sites": [["Mg", "4e", 0, 0, 0.1491], ["Rh", "4c", 0, 0.5, 0], ["Ge", "4e", 0, 0, 0.3765]], "relaxed_in": "r²SCAN", "starting_structure": "a calculated one from the Alexandria database"}, "values": {"mean_charges_e": {"Mg": 1.6, "Rh": -0.95, "Ge": -0.66}, "mean_basin_volumes_Å3": {"Mg": 6.2, "Rh": 19.6, "Ge": 25.1}}, "ground_state": {"method": "r²SCAN", "program": "our DFT code", "energy_above_hull_meV_per_atom": 37, "magnetic_order": "none"}, "notes_on_the_results": {"notes": ["The remaining notes are on the crystal's structure and ground state.", "The crystal lies 37 meV per atom above another structure of this formula, one from Alexandria in space group Pnma."]}, "run_times": {"this_property": ["Our DFT code, r²SCAN single point with Bader charges (6 atoms, 864 k-points): 22 s on 4 vCPUs (Intel Xeon)."]}}